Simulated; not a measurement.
{"formula": "GeTa2O6", "space_group": "Cc", "property": "point defect", "of": {"defect": "W on Ta's site", "site": ["Ta", "4a", 0.3268, 0.2544, 0.0341]}, "method": {"name": "DD-RSH-CAM supercell at one k-point, with the atoms held where r²SCAN left them after a search in PBEsol, and corrected for its size", "program": "VASP 6.6.1, with our DFT code for the band gap and the permittivities, and pydefect 0.10.1 for the correction", "known_error": "Seventeen donors' levels were 0.19 eV from measured ones on average, but the six deeper than 0.1 eV were 0.4 off and the worst 1.7."}, "notes": ["Charges from +1 to −1 were calculated, in a supercell of 72 atoms whose images lie 10.4 Å apart. There, at one mean-value k-point, away from Γ, VASP relaxed twelve defect structures with PBEsol, and then, with r²SCAN, the best at each charge that the defect held. A relaxation stops, often at its first step in the second functional, once it is predicted to gain under 4 meV more in the first or 8 meV in the second, and that gain is counted. One that runs out of steps may have up to 50 meV left. The size correction (after Kumagai and Oba) uses a static permittivity of 20 to 45 by axis. Of two sites it is on the one that is lowest at a charge of +1, by 0.06 eV in PBEsol. Its other charges were started only there, and on another site its levels may differ.", "Where W has a partly filled d or f shell, its levels are less sure, since its structures and spins come from semilocal functionals, and a hybrid too can misplace such a shell.", "Each charge's spin was chosen at a k-point that splits degenerate levels, and in PBEsol unless another came close there, so a higher one may be the true one. Only the nearest neighbours are listed, so longer bonds may be left out.", "The remaining notes are on the crystal's structure and ground state.", "The gap in r²SCAN is typically 20 to 30% too narrow, by our tests."], "caution": "Some of these results are doubtful; see the notes after them.", "structure": {"cell": {"a": 16.9, "b": 4.856, "c": 5.547, "beta": 90.03}, "sites": [["Ge", "4a", 0, 0.1912, 0], ["Ta", "4a", 0.1637, 0.2474, 0.3718], ["Ta", "4a", 0.3268, 0.2544, 0.0341], ["O", "4a", 0.0618, 0.0775, 0.2991], ["O", "4a", 0.1348, 0.4578, 0.6354], ["O", "4a", 0.2103, 0.0627, 0.0495], ["O", "4a", 0.2738, 0.436, 0.3448], ["O", "4a", 0.3502, 0.044, 0.7607], ["O", "4a", 0.4235, 0.4244, 0.0804]], "relaxed_in": "r²SCAN", "starting_structure": "a guess, made by putting other elements into another crystal's structure, and relaxing or resizing it with learned potentials"}, "values": {"host_band_gap_eV": 3.85, "stable_charges": [1, 0, -1], "transition_levels": [{"charges": "+1/0", "above_valence_band_eV": 2.11, "below_conduction_band_eV": 1.74}, {"charges": "0/-1", "above_valence_band_eV": 2.72, "below_conduction_band_eV": 1.13}]}, "ground_state": {"method": "r²SCAN", "program": "our DFT code", "energy_above_hull_meV_per_atom": 18, "magnetic_order": "none"}, "notes_on_the_results": {"notes": ["VASP then ran DD-RSH-CAM on three of the defect's structures and on the perfect cell, with the atoms held. Those are the states that were stable in r²SCAN or might become so, with any other spin that lay lowest in PBEsol but that neither of the two could hold, and the hybrid hasn't tested any other charge. The valence-band top is the perfect cell's highest level, moved by r²SCAN's step from its k-point to the true top, and the gap of 3.8 eV is DD-RSH-CAM's by our DFT code. These values leave out spin–orbit coupling, which narrows the ground state's gap by 0.05 eV. DD-RSH-CAM's share of exact exchange falls from 100% at short range to 19% at long range, which is the inverse of the crystal's electronic permittivity, and is half way between at 0.4 Å. Where a band edge is made of d levels whose shell isn't full, DD-RSH-CAM's gap can be far too wide: by 1 to 3 eV in the monoxides from MnO to NiO (Liu et al., 2020, J. Phys.: Condens. Matter 32, 015502). In our tests it is 0.7 eV too wide in TiO₂, whose shell is empty, and in LiCoO₂, whose cobalt has no moment, it is 6.5 eV where HSE06 gives 4.2.", "As the Fermi level rises through the gap, the defect's charge goes from +1 to 0, then −1. (+1/0) lies 2.11 eV above the valence-band top and 1.74 eV below the conduction-band bottom. (0/−1) lies 2.72 eV above the valence-band top and 1.13 eV below the conduction-band bottom.", "Counting from the valence-band top, the study from r²SCAN's energies, in HSE06's gap of 3.3 eV, has (+1/0) at 2.15 eV; (0/−1) at 2.59 eV. That puts (+1/0) 1.15 eV and (0/−1) 0.71 eV below HSE06's conduction-band bottom.", "At a charge of +1, it has 6 O at 1.79 to 2.13 Å, where Ta had 6 O at 1.85 to 2.18 Å. At a charge of 0, with one unpaired electron and 80% of the atoms' spin on one W, it has 6 O at 1.79 to 2.13 Å, where Ta had 6 O at 1.85 to 2.18 Å. At a charge of −1, with two unpaired electrons and 80% of the atoms' spin on one W, it has 6 O at 1.88 to 2.13 Å, where Ta had 6 O at 1.85 to 2.18 Å.", "At a charge of −1, DD-RSH-CAM leaves a force of 1.4 eV/Å, net of any in the perfect cell, on an atom, so that state might gain up to some tenths of an eV by relaxing."]}, "run_times": {"this_property": ["Our DFT code, r²SCAN DFPT permittivity and Born charges with their ground state (18 atoms, 72 k-points, further k-points of its own for the field's response): 17 s on 16 vCPUs (AMD EPYC).", "Our DFT code, RPA@r²SCAN dielectric matrix at one q-point with its ground state (18 atoms, 6 k-points, 949 empty bands, 150 eV screening cutoff): 65 s on 16 vCPUs (Intel Xeon).", "Our DFT code, DD-RSH-CAM single point (18 atoms, 36 k-points): 86 s on 16 vCPUs (Intel Xeon).", "Our DFT code, DD-RSH-CAM's screened stand-in single point with band energies (18 atoms, 36 k-points, bands at 3 k-points): 58 s on 16 vCPUs (AMD EPYC).", "Our DFT code, r²SCAN single point (18 atoms, 36 k-points): 17 s on 4 vCPUs (Intel Xeon).", "Our DFT code, HSE06 single point with band energies (18 atoms, 36 k-points, bands at 3 k-points): 93 s on 16 vCPUs (Intel Xeon).", "Our DFT code, r²SCAN single point with band energies (18 atoms, 100 k-points, bands at 4 k-points): 64 s on 4 vCPUs (Intel Xeon).", "Our DFT code, r²SCAN DFPT Γ-point phonons, permittivity and Born charges with their ground state (18 atoms, 72 k-points, further k-points of its own for the field's response): 71 s on 16 vCPUs (AMD EPYC).", "pydefect, finite-size charge corrections, 14 runs: 2 to 3 s each on 4 vCPUs, summing to 32 s.", "Its runs, timed or not, include those on the perfect crystal, and the semilocal search for the defect's structures."]}}